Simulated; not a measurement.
{"formula": "C12H10N2NiO4", "space_group": "C2/c", "property": "electric field gradients and quadrupole couplings", "method": {"name": "r²SCAN+rVV10", "program": "our DFT code", "known_error": "In our tests on 74 crystals, none a known magnet or with a U, 83 quadrupole couplings lay typically 10% from the measured ones, but small ones can be far off, and in four salts with nearly degenerate d orbitals Fe's Mössbauer splittings were mostly 1.6 to 3 times too large."}, "notes": ["The gradients are for atoms at rest. Vzz is the tensor's principal value of largest size. A coupling is the size of eQVzz/h, for the isotope's tabulated quadrupole moment Q (Stone, IAEA, INDC(NDS)-0833, 2021). A site's number counts its element's sites in the structure's order.", "The gradient at Ni is less sure than the known error says. In our repeats of gradients over 0.3 × 10²¹ V/m² that passed our other checks, our DFT code's and VASP's sizes differed by over a quarter at 17 of 48 sites of Ni and 12 of 44 of Ir, against 4% of all others.", "The gradients are those of the magnetic state, whose order, uneven filling of the orbitals or slight distortion can give a site a gradient or an asymmetry that the structure's symmetry forbids. Where it makes a site's atoms differ, the largest is given. An NQR line leaves out the hyperfine field of that order, which would split it.", "Our tests had no ²H, and no ¹⁴N in a molecule. Where water or a CH₃, NH₃ or NH₄ group turns, a measured coupling is an average, and can be far smaller.", "The remaining notes are on the crystal's structure and ground state.", "Without a U, the gap in r²SCAN+rVV10 of a compound with moments on an open d shell can be several times too narrow.", "r²SCAN+rVV10 can choose the wrong magnetic order, or give one to a crystal that really has none."], "caution": "Some of these results are doubtful; see the notes after them.", "structure": {"cell": {"a": 14.065, "b": 10.445, "c": 8.633, "beta": 89.71}, "sites": [["N", "8f", 0.0907, 0.22, 0.155], ["H", "8f", -0.0071, 0.1702, 0.9893], ["H", "8f", 0.1003, 0.015, 0.8556], ["H", "8f", 0.1971, 0.2614, 0.31], ["H", "8f", 0.1869, 0.3935, 0.8056], ["H", "8f", 0.2354, 0.5178, 0.0394], ["Ni", "4e", 0, 0.3517, 0.25], ["C", "8f", 0.0445, 0.4642, 0.5301], ["C", "8f", 0.0644, 0.1526, 0.0302], ["C", "8f", 0.1246, 0.0666, 0.9568], ["C", "8f", 0.1791, 0.2039, 0.2097], ["C", "8f", 0.2155, 0.0484, 0.0151], ["C", "8f", 0.2432, 0.1187, 0.1439], ["O", "8f", 0.0751, 0.3721, 0.4504], ["O", "8f", 0.0802, 0.4965, 0.1538]], "relaxed_in": "r²SCAN+rVV10", "starting_structure": "a measured one from the Crystallography Open Database"}, "values": {"sites": {"N": {"Vzz_1e21_V_per_m2": -7.03, "asymmetry": 0.23, "Vzz_axis": "at 59° to its shortest bond (to C)", "isotope": "14N", "quadrupole_coupling_size_MHz": 3.47, "highest_NQR_line_MHz": 2.8}, "H1": {"Vzz_1e21_V_per_m2": 2.79, "asymmetry": 0.07, "isotope": "2H", "quadrupole_coupling_size_MHz": 0.193, "highest_NQR_line_MHz": 0.148}, "H2": {"Vzz_1e21_V_per_m2": 2.89, "asymmetry": 0.06, "isotope": "2H", "quadrupole_coupling_size_MHz": 0.199, "highest_NQR_line_MHz": 0.152}, "H3": {"Vzz_1e21_V_per_m2": 2.78, "asymmetry": 0.07, "isotope": "2H", "quadrupole_coupling_size_MHz": 0.192, "highest_NQR_line_MHz": 0.147}, "H4": {"Vzz_1e21_V_per_m2": 2.73, "asymmetry": 0.06, "isotope": "2H", "quadrupole_coupling_size_MHz": 0.189, "highest_NQR_line_MHz": 0.145}, "H5": {"Vzz_1e21_V_per_m2": 2.79, "asymmetry": 0.05, "isotope": "2H", "quadrupole_coupling_size_MHz": 0.193, "highest_NQR_line_MHz": 0.147}, "Ni": {"Vzz_1e21_V_per_m2": 1.34, "asymmetry": 0.03, "isotope": "61Ni", "quadrupole_coupling_size_MHz": 5.27, "highest_NQR_line_MHz": 2.63}, "C1": {"Vzz_1e21_V_per_m2": 3.52, "asymmetry": 0.26}, "C2": {"Vzz_1e21_V_per_m2": 2.97, "asymmetry": 0.83}, "C3": {"Vzz_1e21_V_per_m2": 2.96, "asymmetry": 0.15}, "C4": {"Vzz_1e21_V_per_m2": 3.04, "asymmetry": 0.85}, "C5": {"Vzz_1e21_V_per_m2": 4.13, "asymmetry": 0.05}, "C6": {"Vzz_1e21_V_per_m2": 3.3, "asymmetry": 0.11}, "O1": {"Vzz_1e21_V_per_m2": -10.6, "asymmetry": 0.73, "isotope": "17O", "quadrupole_coupling_size_MHz": 6.55, "highest_NQR_line_MHz": 1.81}, "O2": {"Vzz_1e21_V_per_m2": -10.7, "asymmetry": 0.63, "isotope": "17O", "quadrupole_coupling_size_MHz": 6.62, "highest_NQR_line_MHz": 1.86}}}, "ground_state": {"method": "r²SCAN+rVV10", "program": "our DFT code", "energy_above_hull_meV_per_atom": 190, "magnetic_order": "antiferromagnetic"}, "notes_on_the_results": {"notes": ["By Löwdin's projections, N's p orbital along the axis of Vzz holds 1.56 electrons, and the two across it 1.19 each on average. These counts move charge from anions to cations, so they compare only between sites with like neighbours, and to about 0.03 electron. In our tests such counts followed large changes of a gradient, but not always those of about 10%.", "Where the asymmetry is near 1, Vzz's sign and axis say little.", "The remaining notes are on the crystal's structure and ground state.", "Its volume ends 6% smaller than in the measured structure from which it began. The calculation leaves out thermal and zero-point expansion."]}, "run_times": {"this_property": ["Our DFT code, r²SCAN+rVV10 single point with electric field gradients (58 atoms, 72 k-points, spin-polarised): 1.8 min on 16 vCPUs (AMD EPYC).", "Our DFT code, r²SCAN+rVV10 single point (58 atoms, 72 k-points, spin-polarised): 3.1 min on 16 vCPUs (AMD EPYC).", "Together these used 78 vCPU-minutes."]}}